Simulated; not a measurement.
{"formula": "CsRbSn2Cl6", "space_group": "C2/c", "property": "Mössbauer parameters", "of": {"nucleus": "119Sn"}, "method": {"name": "r²SCAN+rVV10", "program": "dft", "known_error": "In our tests its isomer shifts missed 27 measured ones by 0.12 mm/s on average, and its splittings were typically a quarter off, and too large for tin(II)."}, "notes": ["The parameters are for atoms at rest. Velocities are for the γ ray of 23.87 keV. The splitting has the sign of eQVzz, for the excited level's tabulated quadrupole moment Q of −132 mb (Stone, IAEA, INDC(NDS)-0833, 2021).", "The isomer shift is against CaSnO₃ or SnO₂, from the density at the nucleus by a straight line that is fitted to the measured shifts of 27 sites. How well it ranks similar crystals hasn't been tested.", "Spin–orbit coupling is left out, which can move the gradients at and beside Sn. In our tests it moved some heavy elements' by next to nothing, and Bi's in Bi₂Se₃ by over half.", "The remaining notes are on the crystal's structure and ground state.", "The gap of a halide in r²SCAN+rVV10 is typically 25 to 35% too narrow, by our tests."], "values": {"sites": {"Sn": {"isomer_shift_mm_per_s": 3.41, "quadrupole_splitting_mm_per_s": 1.39, "Vzz_1e21_V_per_m2": -16.7, "asymmetry": 0.09, "Vzz_axis": "at 51° to its shortest bond (to Cl)"}}}, "structure": {"cell": {"a": 11.392, "b": 14.927, "c": 10.327, "beta": 120.71}, "sites": [["Cs", "4e", 0, 0.083, 0.25], ["Rb", "4e", 0, 0.7306, 0.25], ["Sn", "8f", 0.1419, 0.3972, 0.1964], ["Cl", "8f", 0.1055, 0.0955, 0.6293], ["Cl", "8f", 0.1608, 0.4582, 0.981], ["Cl", "8f", 0.1646, 0.2366, 0.133]], "relaxed_in": "r²SCAN+rVV10", "starting_structure": "a calculated one from the Alexandria database"}, "ground_state": {"method": "r²SCAN+rVV10", "program": "dft", "energy_above_hull_meV_per_atom": 63, "magnetic_order": "none"}, "notes_on_the_results": {"notes": ["By Löwdin's projections, Sn's valence shell holds 1.82 s and 1.51 p electrons, of which the p orbital along the axis of Vzz holds 0.66 electrons, and the two across it 0.43 each on average. These counts move charge from anions to cations, so they compare only between sites with like neighbours, and to about 0.03 electron. In our tests such counts followed large changes of a gradient, but not always those of about 10%. In a few test crystals an s electron was worth about +3.6 mm/s of shift, and a p electron −0.4."]}, "run_times": {"this_property": ["r²SCAN+rVV10 single point with electric field gradients (20 atoms, 60 k-points): 17 s on 16 vCPUs (Intel Xeon).", "r²SCAN+rVV10 single point (20 atoms, 60 k-points): 41 s on 16 vCPUs (Intel Xeon).", "Together these used 15 vCPU-minutes."]}}